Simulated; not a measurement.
{"formula": "Al2O3", "space_group": "R-3c", "property": "spin–orbit splittings at the band edges", "method": {"name": "r²SCAN with spin–orbit coupling", "program": "dft", "known_error": "In our tests on 11 semiconductors with no atom heavier than tellurium, r²SCAN's split-off energies were typically 5% under the measured ones (in Carrier and Wei, arXiv:cond-mat/0403409), while its gaps are usually too narrow, and its spin splittings have had only one test against measurement (Sakano et al., arXiv:1205.3005)."}, "notes": ["The bands, and so the gap, were made self-consistent with spin–orbit coupling, with no atom moved.", "The crystal has an inversion, which with time reversal keeps every level twofold, so no band's spins are split.", "The remaining notes are on the crystal's structure and ground state.", "The gap in r²SCAN is typically 20 to 30% too narrow, by our tests."], "structure": {"cell": {"a": 4.759, "c": 12.995}, "sites": [["Al", "12c", 0, 0, 0.1481], ["O", "18e", 0.3064, 0, 0.25]], "relaxed_in": "r²SCAN", "starting_structure": "a measured one from the Crystallography Open Database"}, "values": {"r²SCAN_gap_without_the_coupling_eV": 7.14, "r²SCAN_gap_with_the_coupling_eV": 7.13, "valence_top_at": "Γ", "conduction_bottom_at": "Γ", "valence_spin_splitting_meV": 0, "valence_spin_splitting_coefficient_α_eV_Å": 0, "conduction_spin_splitting_meV": 0, "conduction_spin_splitting_coefficient_α_eV_Å": 0}, "measured": ["The measured band gap is 8.81 ± 0.15 eV, at an unstated temperature, by x-ray photoelectron energy loss, on a homoepitaxial film, taken here to be of the form with space group R-3c (Bhuiyan et al., 2021).", "Another published value of the band gap is 9.57 eV, at an unstated temperature, by vacuum ultraviolet spectroscopy, taken here to be of the form with space group R-3c (quoted by Urquiza et al., arXiv:2301.04199, 2023).", "A measured gap includes the effects of vibrations and of spin–orbit coupling, which usually narrow it, and an optical one is lower again by the exciton's binding. Where the gap is indirect, a value that isn't said to be direct or indirect may be the lowest direct gap.", "Measured: band gap 8.7 eV (hR10, ceramic, >99% purity).", "Measured: band gap 8.8 eV (α, direct).", "Measured: band gap 8.8 eV."], "ground_state": {"method": "r²SCAN", "program": "dft", "energy_above_hull_meV_per_atom": 0, "magnetic_order": "none"}, "notes_on_the_results": {"notes": ["Without the coupling, the valence edge at Γ has three levels within 48 meV. With it, the second pair of levels there lies 41 meV lower than the first, and the third 68 meV lower. The closest fit to one threefold level has a split-off energy of 35 meV. That doesn't count as a value, since unrelated levels can fit so small an energy by chance.", "Without the coupling, the conduction edge isn't a threefold level that lies clear of the other bands, so it gets no split-off energy."]}, "run_times": {"this_property": ["r²SCAN+SOC single point with band energies (10 atoms, 100 k-points, with a search for the band edges): 21 s on 16 vCPUs (Intel Xeon)."]}}